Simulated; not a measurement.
{"film": "amorphous Ga–Zn oxide (Ga:Zn = 2:1)", "defect": "an oxygen vacancy", "method": "Plane-wave PAW DFT in VASP 6.6.1, with the potentials In_d, Ga_d_GW, Zn, O and H, at 450 eV, in a periodic amorphous cell of about 72 metal atoms, made self-consistent at the one k-point (¼, ¼, ¼). Each run begins with a rough one in PBEsol, which in a charged cell gives a BRMIX warning, as it starts from neutral atoms. Every run is a single point at a structure that r²SCAN relaxed in our DFT code, in a cell that a learned potential had quenched. A defect's structure is a minimum from a search about one site. It needn't be the lowest there, nor its charge the stable one. The cell has one defect for about 100 O, and a uniform background cancels any charge. Its O are matched to the perfect film's by the least movement, which also names any vacant site, and a distance from the defect is from the nearest of that site and its H. r²SCAN and LAK are meta-GGAs, and HSE06 is a screened hybrid. A quadrupole coupling, as NMR sees it, is C_Q = eQV_zz/h, where V_zz is the largest principal value in size of the electric field gradient at the nucleus, with the atoms at rest and no spin. η is that tensor's asymmetry, from 0 to 1, and near 1 the sign of C_Q means little. Q is 2.85783 for ²H, −25.58 for ¹⁷O, 772 for ¹¹⁵In, 107 for ⁷¹Ga and 122 for ⁶⁷Zn, in mb (Pyykkö, Mol. Phys. 116, 1328, 2018), the last good to 8%. The cores are frozen, so their polarisation is left out. The atoms described are any H, any hydroxyl's O, the nearest metal to any H on metal and, where electrons are trapped, the nearby metal or pair of metals whose spheres gain most s electrons in r²SCAN. Beside an H, those must also match the metals that hold the electrons in our DFT code. If that leaves no O or no metal, the most changed one is added, which is that within 4 Å whose 1s level the defect moves most, up or down. In, Ga and Zn count as bonded to O within 2.65, 2.35 and 2.5 Å, and to H within 2.45, 2.2 and 2.25, and H to O within 1.3.", "film's_making": "The film is modelled by 8 cubic, periodic and stoichiometric cells of 168 atoms, with no surface and no hydrogen of their own. A learned potential cooled each from a melt, at 10 K/ps from 1,900 to 700 K, at no pressure. r²SCAN relaxed the cells to zero pressure, though a cube keeps a shear stress of about 1 GPa, and aged them: it put a vacancy (neutral, and +2) or a proton at each O, or a hydride beside each metal atom, relaxed, undid that and relaxed again, and kept any form that was over 0.04 eV lower with no O–O or metal–metal bond. A wider search can still find lower ones. A sputtered or ALD film isn't made so, and its structure may differ.", "known_errors": "Against PySCF's r²SCAN with all electrons in 11 small molecules, the gradients at In, Ga and Zn were on average 10 to 12% too small with the usual potentials, and 2 to 4% with semicore ones, which free the next s and p shells. With either they were about 4% too small at O, and 3% too large at H. In four cells of amorphous InGaZnO₄, semicore potentials raised In's by 10%, Ga's by 9% and Zn's by 4%. No value here is corrected for that. In five defects' cells with the usual potentials, a cutoff of 600 eV or four k-points moved an element's in r²SCAN by under 1% on average. No larger cell was tried, and no second code has repeated a film.", "lab_check": "Against seven measured couplings of Zn, Ga and O in crystalline oxides and hydroxides, r²SCAN's median miss was 20%, which misses our bar of 15%, LAK's 20% and HSE06's 18%. r²SCAN's were 20 to 26% too small at three Ga, 43% at the one Zn, and up to 17% too large at three O. With semicore potentials, which we tried afterwards, its median miss was 18%. We found none at In or H, or in a film.", "series": "Quadrupole couplings: oxygen vacancies in amorphous Ga–Zn oxide (Ga:Zn = 2:1)", "cell": {"name": "cell 6, site 94", "atoms_with_no_defect": "Ga48 Zn24 O96", "side_Å": 12.84, "film's_density_g/cm³": 5.08}, "charge": "0", "metals_about_the_vacant_site_in_the_perfect_film": "Ga2Zn", "atoms_within_4_Å_of_the_defect_or_described_below,_by_their_numbers_in_this_cell,_xyz_in_Å": "the vacant site: 0.00 0.00 0.00; Ga 21: 0.62 0.63 -1.12; Ga 46: -1.65 -0.02 0.12; Zn 62: 1.59 -1.18 0.83; O 123: 2.34 0.01 -0.66; O 162: -0.04 -1.85 1.92; O 106: 0.28 -0.06 -2.90; O 110: -2.39 -1.78 0.24; O 142: 0.85 2.44 -1.53; O 154: -2.54 0.84 1.60; O 103: -2.80 0.28 -1.39; O 145: -1.87 2.62 -0.39; O 127: 2.46 -0.13 2.25; O 74: 1.90 -2.73 -0.22; Ga 19: -1.42 -2.93 1.35; Ga 23: -2.35 2.67 1.34; Zn 52: -1.32 -1.51 -3.24; Zn 67: 0.46 -3.60 -1.18; O 117: -0.70 3.15 2.08; O 105: -0.13 0.39 3.91; Ga 42: 0.33 -1.44 3.65", "nuclei": [{"nucleus": "¹⁷O of atom 123", "is": "the most changed O within 4 Å", "neighbours_(and_how_many_O_each_metal_has)": "Ga at 1.84 Å (4 O), Ga at 1.89 Å (3 O), Zn at 2.05 Å (4 O)", "from_the_defect_Å": 2.44, "in_the_perfect_film": "Ga at 1.80 Å (4 O), Ga at 1.83 Å (4 O)", "moved_from_there_Å": 0.77, "in_the_perfect_film_in_r²SCAN": {"C_Q_MHz": -5.24, "η": 0.41}, "C_Q_MHz": {"r²SCAN": -5.84, "LAK": -5.56, "HSE06": -6.02}, "η": {"r²SCAN": 0.63, "LAK": 0.59, "HSE06": 0.63}}, {"nucleus": "⁷¹Ga of atom 46", "is": "a metal with a share of the trapped electrons", "neighbours": "O at 1.91, 1.92 and 1.94 Å; nearest metal Ga at 2.67 Å", "from_the_defect_Å": 1.65, "in_the_perfect_film": "O at 1.85, 1.88, 1.89 and 1.89 Å; nearest metal Ga at 2.98 Å", "moved_from_there_Å": 0.21, "s_electrons_gained_in_r²SCAN": 0.1, "in_the_perfect_film_in_r²SCAN": {"C_Q_MHz": 12.7, "η": 0.51}, "C_Q_MHz": {"r²SCAN": -16.8, "LAK": -18.3, "HSE06": -17.7}, "η": {"r²SCAN": 0.62, "LAK": 0.58, "HSE06": 0.61}}, {"nucleus": "⁷¹Ga of atom 21", "is": "a metal with a share of the trapped electrons", "neighbours": "O at 1.87, 1.89 and 1.94 Å; nearest metal Ga at 2.67 Å", "from_the_defect_Å": 1.43, "in_the_perfect_film": "O at 1.83, 1.84, 1.86 and 1.89 Å; nearest metal Zn at 2.96 Å", "moved_from_there_Å": 0.53, "s_electrons_gained_in_r²SCAN": 0.07, "in_the_perfect_film_in_r²SCAN": {"C_Q_MHz": 9.3, "η": 0.75}, "C_Q_MHz": {"r²SCAN": -12.6, "LAK": -13.8, "HSE06": -13.4}, "η": {"r²SCAN": 0.9, "LAK": 0.81, "HSE06": 0.9}}], "other_atoms_within_4_Å": {"columns": "the atom (and its neighbours), its distance from the defect in Å, C_Q in MHz in the perfect film in r²SCAN, the same here in r²SCAN, LAK and HSE06, and η here in r²SCAN", "rows": ["Zn 62 (4 O) 2.14 -13.0 33.7 34.2 33.8 0.48", "O 162 (Ga2Zn) 2.66 5.88 5.92 5.53 6.10 0.30", "O 106 (Ga2Zn2) 2.92 2.76 3.01 2.87 3.11 0.99", "O 110 (Ga3) 2.99 4.83 4.69 4.37 4.88 0.67", "O 142 (Ga2Zn) 3.00 5.31 5.08 4.82 5.21 0.83", "O 154 (Ga2Zn) 3.12 5.28 5.58 5.17 5.77 0.31", "O 103 (Ga3) 3.14 4.73 4.92 4.58 5.11 0.32", "O 145 (Ga2Zn) 3.24 -2.49 3.10 2.90 3.27 0.81", "O 127 (Ga2Zn) 3.33 5.32 4.97 4.66 5.14 0.21", "O 74 (GaZn2) 3.33 5.83 5.53 5.19 5.69 0.49", "Ga 19 (4 O) 3.52 17.4 15.6 15.7 16.2 0.69", "Ga 23 (4 O) 3.80 -13.1 -12.3 -12.3 -13.0 0.79", "Zn 52 (4 O) 3.81 46.5 46.5 47.5 46.7 0.30", "Zn 67 (4 O) 3.81 22.4 -21.6 -21.8 -22.6 0.94", "O 117 (Ga3) 3.84 6.27 6.10 5.68 6.33 0.34", "O 105 (Ga3) 3.93 5.56 5.54 5.12 5.75 0.39", "Ga 42 (4 O) 3.94 24.1 24.6 24.6 25.1 0.74"]}, "run_times": ["r²SCAN ground state, with core levels and field gradients, in VASP, 2 runs (167 to 168 atoms): 411 to 602 s each on 16 vCPUs (Intel Xeon).", "LAK ground state, with core levels and field gradients, in VASP (167 atoms): 849 s on 16 vCPUs (AMD EPYC).", "HSE06 ground state, with core levels and field gradients, in VASP (167 atoms): 2,778 s on 16 vCPUs (AMD EPYC)."]}